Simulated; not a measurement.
{"formula": "Rb4PbMg3F12", "space_group": "Im-3m", "property": "Bader charges", "method": {"name": "r²SCAN, with Bader's analysis of the density", "program": "our DFT code", "known_error": "In our tests on over 100 crystals, our DFT code's and VASP's mean charges of an element differed by 0.01 e in the median, and by about 0.3 e at most, in perchlorates, where our DFT code's match a calculation with all the electrons."}, "notes": ["A Bader charge is not an oxidation state: in a salt it's usually smaller, and in an alloy it also counts how the atoms share the space.", "Our own script averages the atoms' charges, and gives any maximum of the density on a bond between two like atoms of a non-metal or metalloid to those atoms.", "The values leave out spin–orbit coupling.", "The remaining notes are on the crystal's structure and ground state.", "Without spin–orbit coupling, the gap in r²SCAN of a halide of Tl or Pb is typically about 10% too narrow.", "With spin–orbit coupling a gap in r²SCAN is usually too narrow, so it needn't be nearer the real one than the gap without."], "structure": {"cell": {"a": 8.498}, "sites": [["Rb", "8c", 0.25, 0.25, 0.25], ["Pb", "2a", 0, 0, 0], ["Mg", "6b", 0, 0.5, 0.5], ["F", "12d", 0.25, 0, 0.5], ["F", "12e", 0.2768, 0, 0]], "relaxed_in": "r²SCAN", "starting_structure": "a calculated one from the Alexandria database"}, "values": {"mean_charges_e": {"Rb": 0.9, "Pb": 1.59, "Mg": 1.8, "F": -0.88}, "mean_basin_volumes_Å3": {"Rb": 23.3, "Pb": 18.8, "Mg": 4.7, "F": 15.0}}, "ground_state": {"method": "r²SCAN", "program": "our DFT code", "energy_above_hull_meV_per_atom": 39, "magnetic_order": "none"}, "run_times": {"this_property": ["Our DFT code, r²SCAN single point with Bader charges (20 atoms, 5×5×5 k-mesh): 24 s on 4 vCPUs (Intel Xeon)."]}}